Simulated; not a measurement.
{"formula": "ScPd4Sn", "space_group": "C2/m", "property": "relaxed structure and formation energy", "method": {"name": "r²SCAN", "program": "dft", "known_error": "On alloys and other crystals with few anions or none in our tests, it missed measured formation enthalpies by 0.05 eV per atom and volumes by 1.5% on average. Its competing phases and elements may have used any of our builds. Put on one zero, their energies agreed within 0.13 meV per atom in nine of ten, but about one magnetic run in fifty ended in another state."}, "notes": ["A learned potential took the relaxation's first steps, and DFT finished it. No distortion of lower symmetry was looked for, except any that an order of spins or orbitals brings, so the crystal may be unstable against one.", "The values with spin–orbit coupling rest on a further run, with no atom moved. All the others leave it out.", "The hull is built from a list of measured and predicted phases of these elements, in the same method. Most of those were relaxed by a learned potential and then loosely by DFT, which in a few left the potential's cell as it was.", "In our tests the cohesive energies of 22 transition metals missed by 0.4 eV per atom on average, and a compound carries its elements' errors in proportion.", "The states at the Fermi level are averaged over about 0.1 eV.", "A label such as Pd1 counts that element's sites, in the structure's order.", "The formation energy is relative to hcp Sc (ferromagnetic in r²SCAN, unlike the real metal; the moments lower that metal by about 40 meV per Sc atom), fcc Pd (ferromagnetic in r²SCAN, unlike the real metal; the moments lower that metal by about 10 meV per Pd atom) and grey Sn.", "r²SCAN puts grey tin, the reference for Sn, about 0.1 eV per atom too far below white tin, the metal (against the real difference in Mehl et al., arXiv:2010.07168). So a metal's formation energy can be about 0.1 eV too high for each Sn atom, as our fit to measured intermetallics also finds, with a wide scatter. That changes its energy above the hull only where elemental Sn is a competing phase."], "values": {"formation_energy_eV_per_atom": -0.701, "energy_above_hull_meV_per_atom": 57, "cohesive_energy_eV_per_atom": 4.65, "band_gap_eV": 0.0, "states_at_fermi_level_per_eV_per_atom": 0.44, "unenhanced_sommerfeld_coefficient_mJ_per_K2_per_mol_of_atoms": 1.04, "density_g_per_cm3": 9.89, "volume_Å3_per_atom": 16.49, "magnetic_order": "none", "formation_energy_with_spin_orbit_eV_per_atom": -0.696, "band_gap_with_spin_orbit_eV": 0.0, "states_at_fermi_level_with_spin_orbit_per_eV_per_atom": 0.44, "dimensions_of_bonding": 3, "is_polar": false, "nearest_neighbours_Å": {"Sc–Pd": 2.75, "Pd–Sn": 2.78}, "neighbours": {"Sc": "10 Pd (4 at 2.75, 4 at 2.83 and 2 at 2.94 Å) and 2 Sn at 3.02 Å [cuboctahedron]", "Pd1": "2 Sn at 2.78 Å, 7 Pd at 2.80 to 3.03 Å and 3 Sc (2 at 2.83 and 1 at 2.94 Å) [cuboctahedron]", "Pd2": "2 Sc at 2.75 Å, 3 Sn (2 at 2.81 and 1 at 2.99 Å) and 7 Pd at 2.86 to 3.03 Å [cuboctahedron]", "Sn": "10 Pd (4 at 2.78, 4 at 2.81 and 2 at 2.99 Å) and 2 Sc at 3.02 Å [cuboctahedron]"}, "shortest_distances_of_other_pairs_Å": {"Sc–Sc": 3.72, "Sn–Sn": 3.72}, "lowest_mixture_of_other_formulas": [{"formula": "ScPd3", "space_group": "Pm-3m", "share_of_atoms": 0.444, "formation_energy_eV_per_atom": -0.867, "structure_is_from": "the Materials Project"}, {"formula": "Pd2Sn", "space_group": "Pnma", "share_of_atoms": 0.333, "formation_energy_eV_per_atom": -0.528, "structure_is_from": "the Materials Project"}, {"formula": "ScPd2Sn", "space_group": "Fm-3m", "share_of_atoms": 0.222, "formation_energy_eV_per_atom": -0.888, "structure_is_from": "the Materials Project"}], "energy_above_that_mixture_meV_per_atom": 57}, "structure": {"cell": {"a": 9.394, "b": 3.722, "c": 6.047, "beta": 110.62}, "sites": [["Sc", "2a", 0, 0, 0], ["Pd", "4i", 0.3344, 0, 0.1674], ["Pd", "4i", 0.3398, 0, 0.672], ["Sn", "2c", 0, 0, 0.5]], "relaxed_in": "r²SCAN", "before_relaxation": {"source": "a calculated one from the Alexandria database", "space_group": "C2/m", "cell": {"a": 9.418, "b": 3.797, "c": 6.05, "beta": 110.4}, "sites": [["Sc", "2a", 0, 0, 0], ["Pd", "4i", 0.3349, 0, 0.1663], ["Pd", "4i", 0.339, 0, 0.6721], ["Sn", "2c", 0, 0, 0.5]]}}, "notes_on_the_results": {"notes": ["Another structure of this formula, one built by analogy with a form of ScNi₄Sn, in space group F-43m, lies 200 meV per atom above the crystal.", "No lower state came from starting with parallel spins."]}, "run_times": {"relaxation_and_ground_state": ["The learned potential PET-MAD, first guess at the structure, which DFT may not use (6 atoms): 12 s on 4 vCPUs (AMD EPYC).", "r²SCAN single point, 5 runs (6 atoms): from 9 s (100 k-points, spin-polarised) to 39 s (384 k-points, spin-polarised, light settings) on 4 vCPUs (Intel Xeon), summing to 2.1 min.", "r²SCAN relaxation (6 atoms, 450 k-points, 6 steps): 13 s on 16 vCPUs (Intel Xeon).", "r²SCAN single point with band energies (6 atoms, 525 k-points, bands at 577 k-points): 16 s on 16 vCPUs (Intel Xeon).", "r²SCAN single point with density of states (6 atoms, 225 k-points, 1,800-point k-mesh for the density of states): 9 s on 16 vCPUs (Intel Xeon).", "r²SCAN+SOC single point with density of states (6 atoms, 225 k-points, 1,800-point k-mesh for the density of states): 72 s on 16 vCPUs (Intel Xeon).", "Together these used 39 vCPU-minutes."]}}